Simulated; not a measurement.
{"formula": "LaMnTeO6", "space_group": "C2/c", "property": "band gap and magnetic moments under pressure", "method": {"name": "r²SCAN+U (U = 1.7 eV on Mn), from cells of slightly less and more volume with the shape and atoms relaxed, at 0 K", "program": "dft", "known_error": "In our tests of r²SCAN on nine mostly stiff crystals without moments, the gap's dE/d ln V was on average 1.0 eV from the measured one and its dE/dP 7 meV per GPa, though a soft crystal's error per GPa can be many times that, and those tests say nothing of a magnet's slopes."}, "notes": ["The slopes leave out spin–orbit coupling, which can change them.", "The remaining notes are on the crystal's structure and ground state.", "In our tests on oxides, the gap in r²SCAN with a U missed measured ones by 0.5 eV on average, and was about as often too wide as too narrow.", "r²SCAN+U can choose the wrong magnetic order, or give one to a crystal that really has none.", "With a U, an order of the d orbitals can distort a crystal far more than it really does."], "caution": "Some of these results are doubtful; see the notes after them.", "structure": {"cell": {"a": 5.342, "b": 8.825, "c": 10.396, "beta": 91.5}, "sites": [["La", "4a", 0, 0, 0], ["Mn", "4e", 0, 0.3284, 0.25], ["Te", "4e", 0, 0.6646, 0.25], ["O", "8f", 0.1253, 0.4956, 0.3534], ["O", "8f", 0.1617, 0.1962, 0.8628], ["O", "8f", 0.1936, 0.1766, 0.3478]], "relaxed_in": "r²SCAN+U (U = 1.7 eV on Mn)", "starting_structure": "a calculated one from the Open Quantum Materials Database"}, "values": {"gap_slope_with_pressure_meV_per_GPa": -1.2, "gap_slope_with_log_volume_eV": 0.16, "least_direct_gap_slope_with_log_volume_eV": 0.2, "log_moment_slope_with_log_volume": 0.17, "hydrostatic_bulk_modulus_GPa": 133}, "ground_state": {"method": "r²SCAN+U", "program": "dft", "energy_above_hull_meV_per_atom": 0, "band_gap_eV": 1.34, "band_gap_with_spin_orbit_eV": 1.34, "magnetic_order": "ferromagnetic", "kind_of_order_is_decided_in_this_method": false}, "notes_on_the_results": {"notes": ["With 2% less and more volume (steps of 0.02 in ln V), and the shape and atoms relaxed, in the same magnetic order, the pressure changes by +2.78 and −2.54 GPa, which is a bulk modulus of 133 GPa. Each 1% of volume changes a by 0.28%, b by 0.23% and c by 0.49%, and the angles too.", "The r²SCAN+U gap changes by −3 meV when squeezed and by +4 meV when stretched, so dE/d ln V is 0.16 eV and dE/dP is −1.2 meV per GPa.", "The least direct gap changes by −4 meV when squeezed and by +4 meV when stretched, so its dE/d ln V is 0.20 eV and its dE/dP is −1.5 meV per GPa.", "The integral of the spin density's size, which is 0.47 μB per atom, changes by −0.33% when squeezed and by +0.34% when stretched, so d ln m/d ln V is 0.17. The net moment doesn't change.", "A slope of under 1 eV in the volume is within the method's error, so even its sign is unsure.", "The remaining notes are on the crystal's structure and ground state.", "The crystal's relaxation began in space group P-31c with 18 atoms in the primitive cell, and didn't keep that symmetry.", "The magnetic order is undecided, since the lowest states are too close to rank with confidence.", "The gap depends on the order: in r²SCAN+U and on the same k-points, another state, with opposed spins and no net moment, has a gap that is 0.16 eV wider."]}, "run_times": {"this_property": ["r²SCAN+U relaxation in a fixed cell, 7 runs (18 atoms, 180 k-points, spin-polarised): from 27 s (1 step) to 78 s (6 steps) on 16 vCPUs (AMD EPYC), summing to 5.7 min.", "r²SCAN+U single point with band energies, 3 runs (18 atoms, 180 k-points, spin-polarised): from 23 s (bands at 56 k-points) to 31 s (bands at 59 k-points) on 16 vCPUs (AMD EPYC), summing to 82 s.", "Together these used 1.9 vCPU-hours."]}}